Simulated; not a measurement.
{"formula": "Sc12MgAl3", "space_group": "P4/mmm", "property": "orbital make-up of the electronic states", "method": {"name": "r²SCAN, with Löwdin's projections of the states", "program": "our DFT code", "known_error": "In our tests on 61 crystals, our DFT code and VASP agreed within 0.05 eV on a centre and 1 point on a share nine times in ten, but another choice of orbitals often changes a share by 10 to 60% of itself, and typically moves a centre by 0.1 eV, or by 0.3 for an early metal's d and 0.7 for a metal's p."}, "notes": ["Our DFT code projects the states on free atoms' orbitals, made orthogonal by Löwdin's method, and our own script averages over energy, so counts and shares are approximate.", "A shell's centre is the mean energy of the middle 80% of its filled states, over all its element's atoms, and its marks are the means around their 10% and 90% points. Its count includes its share of the bonds, so a formally empty shell has one too.", "Energies are from the Fermi level, and states are counted down to −17 eV. A shell may have gaps between its marks, so its centre is a mean and needn't be a level. Weight in a distant band can pull a mark far out, and the centre too.", "Densities of states are of both spins, and are converged to about 5%, except beside narrow peaks and in dips. Those at the Fermi level are averaged over about 0.1 eV, so beside a steep edge they take in its tail.", "The rest of the states lies in shells that aren't named, such as most elements' outer s, or in no orbital, as between the atoms. Most metals' empty p shells aren't projected on, so their neighbours' counts and shares take in part of that weight.", "The d shell of Sc is wide enough to take in part of the neighbours' states, so its weight in the filled states and at the Fermi level can be too high.", "The remaining notes are on the crystal's structure and ground state.", "r²SCAN can give a metal moments that are too large, or that the real one lacks, and can choose the wrong order."], "caution": "The crystal's structure or ground state is in some doubt; see the notes after the results.", "values": {"filled_shells": {"Sc 3d": {"electrons_per_atom": 1.9, "centre_eV": -1.01, "lower_mark_eV": -2.8, "upper_mark_eV": -0.2}, "Al 3p": {"electrons_per_atom": 2.8, "centre_eV": -1.81, "lower_mark_eV": -3.5, "upper_mark_eV": -0.7}}, "states_at_the_fermi_level_per_eV_per_atom": 0.85, "mean_states_per_eV_per_atom_in_ranges_from_the_fermi_level": {"−1.5 to 0 eV": 1.0, "−0.3 to 0 eV": 1.02, "0 to 0.3 eV": 0.83, "0 to 1.5 eV": 1.17}, "shares_at_the_fermi_level_percent": {"Sc 3d": 83, "Al 3p": 4, "the rest": 13}, "states_at_the_fermi_level_per_eV_per_atom_of_its_element": {"Sc 3d": 0.95, "Al 3p": 0.18}}, "structure": {"cell": {"a": 4.467, "c": 18.04}, "sites": [["Sc", "1a", 0, 0, 0], ["Sc", "1b", 0, 0, 0.5], ["Sc", "2g", 0, 0, 0.2548], ["Sc", "4i", 0, 0.5, 0.1339], ["Sc", "4i", 0, 0.5, 0.3777], ["Mg", "1c", 0.5, 0.5, 0], ["Al", "1d", 0.5, 0.5, 0.5], ["Al", "2h", 0.5, 0.5, 0.2542]], "relaxed_in": "r²SCAN", "starting_structure": "a calculated one from the Alexandria database"}, "ground_state": {"method": "r²SCAN", "program": "our DFT code", "energy_above_hull_meV_per_atom": 42, "magnetic_order": "ferromagnetic", "kind_of_order_is_decided_in_this_method": false}, "notes_on_the_results": {"notes": ["Within 1.5 eV of the Fermi level the density of states, per eV and atom and averaged over about 0.1 eV, is highest (1.68) at +0.95 eV. Within 1.5 eV of the Fermi level it is lowest (0.61) at −1.45 eV.", "The remaining notes are on the crystal's structure and ground state.", "The magnetic order is undecided, since the lowest states are too close to rank with confidence."]}, "run_times": {"this_property": ["Our DFT code, r²SCAN single point with density of states (16 atoms, 192 k-points, 900-point k-mesh for the density of states, spin-polarised): 66 s on 16 vCPUs (AMD EPYC)."]}}